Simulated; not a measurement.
{"series": "Responses to fields and strains: Hf0.5Zr0.5O2 with 2n La on cation sites and n anion vacancies, in a cell of 32 formula units, as a (111) film at -2% strain", "what_changes": "the number n", "about": "These values are gathered from the members' own records, and the series may have further members that aren't given here. A pair of members is compared in the methods that have both. The methods disagree on it if two put it in opposite orders, each by more than any stated margin, and it's otherwise too close to tell if one is within that margin. Signs are counted likewise. A percentage is null where the mean size is within the margin. Agreement between methods doesn't show that they're right.", "quantities": [{"quantity": "the polar phase's static permittivity normal to the film", "methods_and_checks": ["DFT, for one domain at 0 K, from structures that the learned potential PET-MAD proposed. Each functional has its own relaxations. Against measurements, the static permittivity of stress-free cells in r²SCAN+rVV10 had errors of −31 to +145% (8 values) in HfO2 and its alloys and −11 to +27% (6 values) in ZrO2 and its alloys."], "members": [{"member": "n = 0 (Hf16Zr16O64)", "r²SCAN+rVV10": 23.0, "r²SCAN": 23.8, "PBEsol": 24.4, "LDA": 22.9}, {"member": "n = 1 (Hf15Zr15La2O63)", "r²SCAN+rVV10": 28.0, "r²SCAN": 26.1, "PBEsol": 27.1, "LDA": 24.5}, {"member": "n = 2 (Hf14Zr14La4O62)", "note": "No value in r²SCAN+rVV10. It distorted past our own limits for counting it as that phase, or changed its variant."}], "agreement": {"margin": 0.2, "all methods": {"on_each_member's_sign": {"agree": 2, "disagree": 0}, "on_each_pair's_order": {"agree": 1, "disagree": 0}}, "r²SCAN against r²SCAN+rVV10": {"on_each_member's_sign": {"agree": 2, "disagree": 0}, "on_each_pair's_order": {"agree": 1, "disagree": 0}, "mean_difference": -0.55, "mean_absolute_difference_as_percent_of_the_mean_size": 5.3, "mean_absolute_difference_in_changes_between_members_as_percent_of_their_mean_size": 54.0}, "PBEsol against r²SCAN+rVV10": {"on_each_member's_sign": {"agree": 2, "disagree": 0}, "on_each_pair's_order": {"agree": 1, "disagree": 0}, "mean_difference": 0.25, "mean_absolute_difference_as_percent_of_the_mean_size": 4.5, "mean_absolute_difference_in_changes_between_members_as_percent_of_their_mean_size": 46.0}, "LDA against r²SCAN+rVV10": {"on_each_member's_sign": {"agree": 2, "disagree": 0}, "on_each_pair's_order": {"agree": 1, "disagree": 0}, "mean_difference": -1.8, "mean_absolute_difference_as_percent_of_the_mean_size": 7.1, "mean_absolute_difference_in_changes_between_members_as_percent_of_their_mean_size": 68.0}}}, {"quantity": "the polar phase's e33, in C/m²", "methods_and_checks": ["DFT, for one domain at 0 K, from structures that the learned potential PET-MAD proposed. Each functional has its own relaxations. Signs are for an axis along the polarisation, as counted from the fluorite structure. This quantity wasn't checked against measurements in HfO2 or ZrO2."], "members": [{"member": "n = 0 (Hf16Zr16O64)", "r²SCAN+rVV10": -1.94, "r²SCAN": -1.72, "PBEsol": -1.85, "LDA": -2.11}, {"member": "n = 1 (Hf15Zr15La2O63)", "r²SCAN+rVV10": -2.24, "r²SCAN": -1.49, "PBEsol": -1.65, "LDA": -2.21}, {"member": "n = 2 (Hf14Zr14La4O62)", "note": "No value in r²SCAN+rVV10. It distorted past our own limits for counting it as that phase, or changed its variant."}], "agreement": {"margin": 0.015, "all methods": {"on_each_member's_sign": {"agree": 2, "disagree": 0}, "on_each_pair's_order": {"agree": 0, "disagree": 1}}, "r²SCAN against r²SCAN+rVV10": {"on_each_member's_sign": {"agree": 2, "disagree": 0}, "on_each_pair's_order": {"agree": 0, "disagree": 1}, "mean_difference": 0.485, "mean_absolute_difference_as_percent_of_the_mean_size": 23.2, "mean_absolute_difference_in_changes_between_members_as_percent_of_their_mean_size": 176.7}, "PBEsol against r²SCAN+rVV10": {"on_each_member's_sign": {"agree": 2, "disagree": 0}, "on_each_pair's_order": {"agree": 0, "disagree": 1}, "mean_difference": 0.34, "mean_absolute_difference_as_percent_of_the_mean_size": 16.3, "mean_absolute_difference_in_changes_between_members_as_percent_of_their_mean_size": 166.7}, "LDA against r²SCAN+rVV10": {"on_each_member's_sign": {"agree": 2, "disagree": 0}, "on_each_pair's_order": {"agree": 1, "disagree": 0}, "mean_difference": -0.07, "mean_absolute_difference_as_percent_of_the_mean_size": 4.8, "mean_absolute_difference_in_changes_between_members_as_percent_of_their_mean_size": 66.7}}}, {"quantity": "the polar phase's d33 with its plane clamped, in pm/V", "methods_and_checks": ["DFT, for one domain at 0 K, from structures that the learned potential PET-MAD proposed. Each functional has its own relaxations. Signs are for an axis along the polarisation, as counted from the fluorite structure. This quantity wasn't checked against measurements in HfO2 or ZrO2."], "members": [{"member": "n = 0 (Hf16Zr16O64)", "r²SCAN+rVV10": -3.1, "r²SCAN": -3.34, "PBEsol": -3.06, "LDA": -2.74}, {"member": "n = 1 (Hf15Zr15La2O63)", "r²SCAN+rVV10": -15.5, "r²SCAN": -6.51, "PBEsol": -6.28, "LDA": -5.24}, {"member": "n = 2 (Hf14Zr14La4O62)", "note": "No value in r²SCAN+rVV10. It distorted past our own limits for counting it as that phase, or changed its variant."}], "agreement": {"margin": 0.05, "all methods": {"on_each_member's_sign": {"agree": 2, "disagree": 0}, "on_each_pair's_order": {"agree": 1, "disagree": 0}}, "r²SCAN against r²SCAN+rVV10": {"on_each_member's_sign": {"agree": 2, "disagree": 0}, "on_each_pair's_order": {"agree": 1, "disagree": 0}, "mean_difference": 4.38, "mean_absolute_difference_as_percent_of_the_mean_size": 49.6, "mean_absolute_difference_in_changes_between_members_as_percent_of_their_mean_size": 74.4}, "PBEsol against r²SCAN+rVV10": {"on_each_member's_sign": {"agree": 2, "disagree": 0}, "on_each_pair's_order": {"agree": 1, "disagree": 0}, "mean_difference": 4.63, "mean_absolute_difference_as_percent_of_the_mean_size": 49.8, "mean_absolute_difference_in_changes_between_members_as_percent_of_their_mean_size": 74.0}, "LDA against r²SCAN+rVV10": {"on_each_member's_sign": {"agree": 2, "disagree": 0}, "on_each_pair's_order": {"agree": 1, "disagree": 0}, "mean_difference": 5.31, "mean_absolute_difference_as_percent_of_the_mean_size": 57.1, "mean_absolute_difference_in_changes_between_members_as_percent_of_their_mean_size": 79.8}}}, {"quantity": "the tetragonal phase's static permittivity normal to the film, with its fourfold axis at about 55° to the film's normal", "methods_and_checks": ["DFT, for one domain at 0 K, from structures that the learned potential PET-MAD proposed. Each functional has its own relaxations. Against measurements, the static permittivity of stress-free cells in r²SCAN+rVV10 had errors of −31 to +145% (8 values) in HfO2 and its alloys and −11 to +27% (6 values) in ZrO2 and its alloys."], "members": [{"member": "n = 0 (Hf16Zr16O64)", "note": "In every method the tetragonal cell has distorted with the cell's own period, and only 0% of the Hf and Zr that could have eight bonds keep them. That can halve its permittivity.", "r²SCAN+rVV10": 19.4, "r²SCAN": 19.0, "PBEsol": 19.4, "LDA": 20.4}, {"member": "n = 1 (Hf15Zr15La2O63)", "note": "In every method the tetragonal cell has distorted with the cell's own period, and only 23 to 46% of the Hf and Zr that could have eight bonds keep them. That can halve its permittivity.", "r²SCAN+rVV10": 26.5, "r²SCAN": 30.3, "PBEsol": 27.7, "LDA": 27.2}, {"member": "n = 2 (Hf14Zr14La4O62)", "note": "In every method the tetragonal cell has distorted with the cell's own period, and only 33 to 38% of the Hf and Zr that could have eight bonds keep them. That can halve its permittivity.", "r²SCAN+rVV10": 38.0, "r²SCAN": 38.1, "PBEsol": 33.4, "LDA": 30.0}], "agreement": {"margin": 0.3, "all methods": {"on_each_member's_sign": {"agree": 3, "disagree": 0}, "on_each_pair's_order": {"agree": 3, "disagree": 0}}, "r²SCAN against r²SCAN+rVV10": {"on_each_member's_sign": {"agree": 3, "disagree": 0}, "on_each_pair's_order": {"agree": 3, "disagree": 0}, "mean_difference": 1.17, "mean_absolute_difference_as_percent_of_the_mean_size": 5.1, "mean_absolute_difference_in_changes_between_members_as_percent_of_their_mean_size": 22.6}, "PBEsol against r²SCAN+rVV10": {"on_each_member's_sign": {"agree": 3, "disagree": 0}, "on_each_pair's_order": {"agree": 3, "disagree": 0}, "mean_difference": -1.13, "mean_absolute_difference_as_percent_of_the_mean_size": 6.9, "mean_absolute_difference_in_changes_between_members_as_percent_of_their_mean_size": 31.2}, "LDA against r²SCAN+rVV10": {"on_each_member's_sign": {"agree": 3, "disagree": 0}, "on_each_pair's_order": {"agree": 3, "disagree": 0}, "mean_difference": -2.1, "mean_absolute_difference_as_percent_of_the_mean_size": 11.6, "mean_absolute_difference_in_changes_between_members_as_percent_of_their_mean_size": 48.4}}}]}